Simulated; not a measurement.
{"formula": "ScF3", "space_group": "Pm-3m", "property": "Seebeck coefficient against doping and temperature", "of": {"carriers": "holes"}, "method": {"name": "Boltzmann equation at a constant relaxation time, on r²SCAN's bands with spin–orbit coupling", "program": "The DFT code and BoltzTraP2 26.3.1", "known_error": "In our only tests with gaps over 1 eV in r²SCAN, on three oxides and TiCoSb, whose gaps reach 2.2 eV, it fell short of all 14 measured coefficients, typically by a third."}, "notes": ["BoltzTraP2 interpolated the bands from 84 k-points that symmetry leaves distinct, and misses further points near the edges by about 2 meV.", "Each mass is that of one parabolic band with as many holes and the same conductivity or Seebeck coefficient.", "While one sign of carrier conducts, the coefficient depends on how the relaxation time changes with energy, and not on its length. The second set of values has scattering in proportion to the density of states, which in doped crystals missed measurements by more, nearly always falling short, and sometimes had the wrong sign.", "Doping only moves the Fermi level in the static crystal's bands, which is crude at 10²¹ per cm³. Phonon drag and polarons are left out, and whether the crystal can be so doped or so heated isn't calculated.", "The remaining notes are on the crystal's structure and ground state.", "The gap of a halide in r²SCAN is typically 25 to 35% too narrow, by our tests."], "caution": "Some of these results are doubtful; see the notes after them.", "values": {"net_doping_per_cm3": [1e+18, 1e+19, 1e+20, 1e+21], "seebeck_coefficient_microvolt_per_K": {"300 K": [823, 625, 427, 232], "600 K": [882, 684, 485, 287], "900 K": [914, 716, 517, 319]}, "seebeck_coefficient_with_scattering_by_density_of_states_microvolt_per_K": {"300 K": [744, 546, 353, 192], "600 K": [857, 659, 461, 268], "900 K": [895, 697, 498, 301]}, "conductivity_over_relaxation_time_1e18_per_ohm_m_s": {"300 K": [0.0068, 0.068, 0.68, 6.7], "600 K": [0.0066, 0.066, 0.66, 6.6], "900 K": [0.0063, 0.063, 0.63, 6.2]}, "fermi_level_below_the_valence_band_top_eV": {"300 K": [-0.17, -0.12, -0.06, 0.01], "600 K": [-0.41, -0.29, -0.17, -0.04], "900 K": [-0.65, -0.48, -0.3, -0.11]}, "conductivity_mass_in_electron_masses": {"300 K": [4.1, 4.1, 4.1, 4.2], "600 K": [4.3, 4.3, 4.3, 4.3], "900 K": [4.5, 4.5, 4.5, 4.5]}, "seebeck_mass_in_electron_masses": {"300 K": [13, 13, 13, 13], "600 K": [10, 10, 10, 9.9], "900 K": [8.6, 8.7, 8.6, 8.5]}, "highest_power_factor_over_relaxation_time_1e10_W_per_m_K2_s": {"300 K": 36, "600 K": 54, "900 K": 63}, "doping_at_that_power_factor_per_cm3": {"300 K": 1e+21, "600 K": 1e+21, "900 K": 1e+21}, "seebeck_coefficient_at_that_power_factor_microvolt_per_K": {"300 K": 232, "600 K": 287, "900 K": 319}, "gap_of_these_bands_eV": 6.95}, "structure": {"cell": {"a": 4.03}, "sites": [["Sc", "1a", 0, 0, 0], ["F", "3d", 0.5, 0, 0]], "relaxed_in": "r²SCAN", "starting_structure": "a calculated one from the Materials Project"}, "ground_state": {"method": "r²SCAN", "program": "dft", "energy_above_hull_meV_per_atom": 0, "magnetic_order": "none"}, "notes_on_the_results": {"notes": ["The bands have a gap of 6.95 eV, against a gap of 6.98 eV without spin–orbit coupling.", "Within 0.3 eV of their top, the valence bands have maxima at R (one valley), at M (one valley, 0.02 eV lower) and at R (one valley, 0.06 eV lower). Valleys with a barrier of under 15 meV between them count as one.", "The highest power factor is sought among the dopings of 10¹⁷ to 10²¹ per cm³ that give the coefficient the carriers' own sign, and leave the Fermi level within 0.5 eV of the gap. At 300, 600 and 900 K it is still rising at one of those limits.", "The remaining notes are on the crystal's structure and ground state.", "The crystal's relaxation began in space group R32 with 4 atoms in the primitive cell, and ended within 0.03 Å of the higher symmetry of space group Pm-3m."]}, "run_times": {"this_property": ["r²SCAN+SOC single point with band energies, 2 runs (4 atoms, 128 k-points): 7 s (bands at 35 k-points) and 10 s (bands at 89 k-points) on 4 vCPUs (AMD EPYC).", "BoltzTraP2, band interpolation and Boltzmann transport (4 atoms, 9 bands, 84 irreducible k-points): 8 s on 4 vCPUs (AMD EPYC).", "BoltzTraP2, band interpolation and search for valleys (4 atoms, 9 bands, 84 irreducible k-points): 3 s on 4 vCPUs (AMD EPYC).", "Together these used 1.9 vCPU-minutes."]}}